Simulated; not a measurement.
{"formula": "Cs4CaSn3Br12", "space_group": "Im-3m", "property": "refractive index and optical absorption", "method": {"name": "r²SCAN with spin–orbit coupling, by independent particles, with the shift that would give HSE06's gap without the coupling, and without excitons, local fields or phonons", "program": "dft", "known_error": "In our tests it missed 15 measured gaps of compounds of Tl, Pb or Bi by 0.4 eV on average, mostly too low, and eight refractive indices were 4% too high."}, "notes": ["Each transition is smeared by 0.1 eV, which limits how well an onset is placed.", "If this is a halide perovskite, its gap with the coupling is far too narrow: in our tests by 0.5 eV with germanium, and in static cubic cells by 1.1 to 2.1 with tin and 1.5 with lead.", "The remaining notes are on the crystal's structure and ground state.", "The gap of a halide in r²SCAN+rVV10 is typically 25 to 35% too narrow, by our tests.", "With spin–orbit coupling a gap in r²SCAN+rVV10 is usually too narrow, so it needn't be nearer the real one than the gap without."], "caution": "Some of these results are doubtful; see the notes after them.", "values": {"refractive_index_at_long_wavelengths": 2.17, "electronic_permittivity": 4.72, "refractive_index_at_589_nm": 2.7, "abbe_number": null, "onset_of_direct_absorption_at_1_per_μm_eV": 1.77, "onset_above_band_gap_eV": 0.13, "onset_of_direct_absorption_at_10_per_μm_eV": 2.27, "direct_absorption_at_589_nm_per_μm": 4.5, "efficiency_of_an_ideal_solar_cell_0.5_μm_thick_by_direct_absorption_percent": 25.6}, "structure": {"cell": {"a": 11.516}, "sites": [["Cs", "8c", 0.25, 0.25, 0.25], ["Ca", "2a", 0, 0, 0], ["Sn", "6b", 0, 0.5, 0.5], ["Br", "12d", 0.25, 0, 0.5], ["Br", "12e", 0.2467, 0, 0]], "relaxed_in": "r²SCAN+rVV10", "starting_structure": "a calculated one from the Alexandria database"}, "ground_state": {"method": "r²SCAN+rVV10", "program": "dft", "energy_above_hull_meV_per_atom": 15, "magnetic_order": "none"}, "notes_on_the_results": {"notes": ["Every transition is moved up by 0.31 eV, which without the coupling would make the least direct gap 1.93 eV, as in HSE06. The coupling narrows r²SCAN's least direct gap by 0.29 eV, to 1.33 eV, which the shift makes 1.64 eV. It narrows r²SCAN's band gap by 0.29 eV, and the same change turns the 1.93 eV in HSE06 into 1.64 eV. The calculated cell is nearly 4 copies of a smaller one, whose bands it folds together, so the least direct gap here may be an indirect gap of that smaller cell.", "Up to 9 eV, the mean ε₂, smoothed by 0.1 eV, has peaks of 6.4 at 2.6 eV, 3.9 at 5.2 eV and 3.3 at 7.1 eV.", "Light of 589 nm lies above the direct gap, so the index there is the real part of a complex one, which we haven't tested and which can change fast with the wavelength. The index rises by 0.2704 from 656 to 486 nm, for an Abbe number of 6.3, which doesn't count, since the crystal absorbs at or near those wavelengths.", "Sunlight (AM1.5G) offers 24.5 mA/cm² above the band gap of 1.64 eV, of which a film 500 nm thick on a mirror, with no reflection at its front, absorbs 20.9. With only the radiative loss of a perfect absorber with that gap, a film's efficiency would be 25.6%.", "Without the coupling, by the same functional and shift, absorption would reach 1 per μm at 1.94 eV, which is 0.01 eV above its band gap of 1.93 eV; at 589 nm the absorption would be 3.6 per μm and the index 2.66; a film's efficiency would be 23.4%."]}, "run_times": {"this_property": ["r²SCAN single point, 2 runs (20 atoms): 15 s (3×3×3 k-mesh) and 24 s (4×4×4 k-mesh) on 4 vCPUs (Intel Xeon).", "r²SCAN single point with band energies (20 atoms, 3×3×3 k-mesh, bands at 22 k-points): 9 s on 16 vCPUs (Intel Xeon).", "r²SCAN single point with band energies (20 atoms, 3×3×3 k-mesh, bands at 11 k-points): 26 s on 4 vCPUs (Intel Xeon).", "HSE06 single point with band energies (20 atoms, 3×3×3 k-mesh, bands at 2 k-points): 56 s on 16 vCPUs (Intel Xeon).", "r²SCAN+SOC single point with band energies (20 atoms, 3×3×3 k-mesh, with a search for the band edges over many further k-points): 37 s on 16 vCPUs (Intel Xeon).", "r²SCAN+SOC single point with independent-particle optics (20 atoms, 3×3×3 k-mesh, 15×15×15 k-mesh for the optics, 438 bands): 26 min on 16 vCPUs (Intel Xeon).", "r²SCAN single point with independent-particle optics (20 atoms, 3×3×3 k-mesh, 15×15×15 k-mesh for the optics, 219 bands): 2.2 min on 16 vCPUs (Intel Xeon).", "r²SCAN single point with independent-particle optics (20 atoms, 3×3×3 k-mesh, 219 bands, k·p interpolation between the k-points): 57 s on 4 vCPUs (Intel Xeon).", "Together these used 8.2 vCPU-hours."]}}